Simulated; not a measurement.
{"formula": "LiCa2CuN2", "space_group": "P4_2/mnm", "property": "band gap under pressure", "method": {"name": "r²SCAN, from cells of slightly less and more volume with the shape and atoms relaxed, at 0 K", "program": "dft", "known_error": "In our tests of r²SCAN on nine mostly stiff crystals without moments, the gap's dE/d ln V was on average 1.0 eV from the measured one and its dE/dP 7 meV per GPa, though a soft crystal's error per GPa can be many times that."}, "notes": ["The remaining notes are on the crystal's structure and ground state.", "The gap in r²SCAN is typically 20 to 30% too narrow, by our tests."], "caution": "Some of these results are doubtful; see the notes after them.", "values": {"gap_slope_with_pressure_meV_per_GPa": -5.8, "gap_slope_with_log_volume_eV": 0.48, "least_direct_gap_slope_with_log_volume_eV": 0.48, "hydrostatic_bulk_modulus_GPa": 81.8}, "structure": {"cell": {"a": 5.262, "c": 6.592}, "sites": [["Li", "2a", 0, 0, 0], ["Ca", "4d", 0, 0.5, 0.25], ["Cu", "2b", 0, 0, 0.5], ["N", "4f", 0.2524, 0.2524, 0]], "relaxed_in": "r²SCAN", "starting_structure": "a calculated one from the Materials Project"}, "ground_state": {"method": "r²SCAN", "program": "dft", "energy_above_hull_meV_per_atom": 0, "band_gap_eV": 1.29, "magnetic_order": "none"}, "notes_on_the_results": {"notes": ["With 2% less and more volume (steps of 0.02 in ln V), and the shape and atoms relaxed, the pressure changes by +1.70 and −1.57 GPa, which is a bulk modulus of 81.8 GPa. Each 1% of volume changes a by 0.29% and c by 0.42%.", "The r²SCAN gap changes by −10 meV when squeezed and by +9 meV when stretched, so dE/d ln V is 0.48 eV and dE/dP is −5.8 meV per GPa.", "The gap stays direct, so the least direct gap has nearly the same slope.", "A slope of under 1 eV in the volume is within the method's error, so even its sign is unsure."]}, "run_times": {"this_property": ["r²SCAN relaxation in a fixed cell, 5 runs (12 atoms, 200 k-points): from 6 s to 9 s (both of those: 1 step) on 16 vCPUs (Intel Xeon), summing to 37 s.", "r²SCAN single point with band energies, 3 runs (12 atoms, 54 k-points, bands at 29 k-points): 12 to 17 s each on 4 vCPUs (Intel Xeon), summing to 45 s.", "Together these used 13 vCPU-minutes."]}}